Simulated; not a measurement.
{"formula": "Y4CuTe", "space_group": "Pnma", "property": "orbital make-up of the electronic states", "method": {"name": "r²SCAN, with Löwdin's projections of the states", "program": "our DFT code", "known_error": "In our tests on 61 crystals, our DFT code and VASP agreed within 0.05 eV on a centre and 1 point on a share nine times in ten, but another choice of orbitals often changes a share by 10 to 60% of itself, and typically moves a centre by 0.1 eV, or by 0.3 for an early metal's d and 0.7 for a metal's p."}, "notes": ["Our DFT code projects the states on free atoms' orbitals, made orthogonal by Löwdin's method, and our own script averages over energy, so counts and shares are approximate.", "A shell's centre is the mean energy of the middle 80% of its filled states, over all its element's atoms, and its marks are the means around their 10% and 90% points. Its count includes its share of the bonds, so a formally empty shell has one too.", "Energies are from the Fermi level, and states are counted down to −12 eV, or −17 for Y 4d, Te 5s and Te 5p. A shell may have gaps between its marks, so its centre is a mean and needn't be a level. Weight in a distant band can pull a mark far out, and the centre too.", "Densities of states are of both spins, and are converged to about 5%, except beside narrow peaks and in dips. Those at the Fermi level are averaged over about 0.1 eV, so beside a steep edge they take in its tail.", "The rest of the states lies in shells that aren't named, such as most elements' outer s, or in no orbital, as between the atoms. Most metals' empty p shells aren't projected on, so their neighbours' counts and shares take in part of that weight.", "The d shell of Y is wide enough to take in part of the neighbours' states, so its weight in the filled states and at the Fermi level can be too high.", "These states are calculated without spin–orbit coupling, which would split Te 5p.", "The remaining notes are on the crystal's structure and ground state.", "r²SCAN can give a metal moments that are too large, or that the real one lacks, and can choose the wrong order."], "caution": "The crystal's structure or ground state is in some doubt; see the notes after the results.", "values": {"filled_shells": {"Y 4d": {"electrons_per_atom": 2.2, "centre_eV": -1.65, "lower_mark_eV": -4.6, "upper_mark_eV": -0.3}, "Cu 3d": {"electrons_per_atom": 9.6, "centre_eV": -3.41, "lower_mark_eV": -3.6, "upper_mark_eV": -3.2}, "Te 5s": {"electrons_per_atom": 1.6, "centre_eV": -12.66, "lower_mark_eV": -12.9, "upper_mark_eV": -11.6}, "Te 5p": {"electrons_per_atom": 4.4, "centre_eV": -4.47, "lower_mark_eV": -5.4, "upper_mark_eV": -2.7}}, "states_at_the_fermi_level_per_eV_per_atom": 0.72, "mean_states_per_eV_per_atom_in_ranges_from_the_fermi_level": {"−1.5 to 0 eV": 0.75, "−0.3 to 0 eV": 0.51, "0 to 0.3 eV": 1.12, "0 to 1.5 eV": 1.0}, "shares_at_the_fermi_level_percent": {"Y 4d": 80, "Cu 3d": 2, "Te 5p": 1, "the rest": 17}, "states_at_the_fermi_level_per_eV_per_atom_of_its_element": {"Y 4d": 0.86, "Cu 3d": 0.075, "Te 5s": 0.01, "Te 5p": 0.053}}, "structure": {"cell": {"a": 8.374, "b": 3.973, "c": 19.348}, "sites": [["Y", "4c", 0.0318, 0.25, 0.2189], ["Y", "4c", -0.0068, 0.25, 0.931], ["Y", "4c", 0.1401, 0.25, 0.4472], ["Y", "4c", 0.1488, 0.25, 0.6478], ["Cu", "4c", 0.2526, 0.25, 0.0507], ["Te", "4c", 0.2655, 0.25, 0.8137]], "relaxed_in": "r²SCAN", "starting_structure": "a calculated one from the Alexandria database"}, "ground_state": {"method": "r²SCAN", "program": "our DFT code", "energy_above_hull_meV_per_atom": 38, "magnetic_order": "ferromagnetic", "kind_of_order_is_decided_in_this_method": false}, "notes_on_the_results": {"notes": ["Within 1.5 eV of the Fermi level the density of states, per eV and atom and averaged over about 0.1 eV, is highest (1.20) at −0.70 eV. It stays above half of that from −1.18 to −0.33 eV. Within 1.5 eV of the Fermi level it is lowest (0.49) at −1.25 eV.", "The remaining notes are on the crystal's structure and ground state.", "The magnetic order is undecided, since the lowest states are too close to rank with confidence."]}, "run_times": {"this_property": ["Our DFT code, r²SCAN single point with density of states (24 atoms, 135 k-points, 544-point k-mesh for the density of states, spin-polarised): 14 min on 32 vCPUs (Intel Xeon)."]}}